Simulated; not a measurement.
{"formula": "C16H12BrN", "space_group": "C2", "property": "refractive index and optical absorption", "method": {"name": "r²SCAN+rVV10 by independent particles, moved to HSE06's gap, without excitons, local fields, phonons or spin–orbit coupling", "program": "dft", "known_error": "In our tests on three crystals of molecules or rare-gas atoms the refractive index was 6 to 9% too high, partly because their relaxed cells are denser than the measured ones."}, "notes": ["Local fields, which are strong in a molecule or a molecular ion, would lower the index most along its bonds, and can halve the birefringence.", "The onsets rest on HSE06's gap, which is too narrow in such crystals, and leave out excitons, which lower a real edge and so take back much of that error, or reverse it. In our two tests, that gap lay 0.3 and 0.4 eV above the measured edge of absorption.", "Coordinates of k are in the reciprocal axes of the conventional cell.", "The remaining notes are on the crystal's structure and ground state.", "In a crystal of molecules, the gap in r²SCAN+rVV10 was typically 35 to 45% narrower than by G₀W₀ in our tests."], "structure": {"cell": {"a": 17.552, "b": 6.616, "c": 10.79, "beta": 99.97}, "sites": [["C", "4c", 0.0056, 0, 0.2526], ["C", "4c", 0.0075, 0.345, 0.8182], ["C", "4c", 0.0227, 0.1523, 0.1729], ["C", "4c", 0.0412, 0.0398, 0.6585], ["C", "4c", 0.0548, 0.3846, 0.7306], ["C", "4c", 0.0719, 0.2328, 0.6495], ["C", "4c", 0.1094, 0.4825, 0.5028], ["C", "4c", 0.122, 0.2844, 0.5553], ["C", "4c", 0.152, 0.1293, 0.4727], ["C", "4c", 0.1744, 0.6274, 0.1047], ["C", "4c", 0.1884, 0.426, 0.0803], ["C", "4c", 0.2071, 0.7197, 0.2165], ["C", "4c", 0.2094, 0.2176, 0.5758], ["C", "4c", 0.2288, 0.9073, 0.7155], ["C", "4c", 0.237, 0.3172, 0.172], ["C", "4c", 0.2434, 0.1101, 0.6924], ["H", "4c", 0.0061, 0.4652, 0.1208], ["H", "4c", 0.0303, 0.8503, 0.2486], ["H", "4c", 0.0597, 0.1214, 0.1047], ["H", "4c", 0.0518, 0.9206, 0.5947], ["H", "4c", 0.0777, 0.5359, 0.7238], ["H", "4c", 0.132, 0.9759, 0.4806], ["H", "4c", 0.1547, 0.1773, 0.3777], ["H", "4c", 0.1621, 0.3557, -0.0075], ["H", "4c", 0.1911, 0.8189, 0.6458], ["H", "4c", 0.1937, 0.8759, 0.2341], ["H", "4c", 0.2463, 0.3346, 0.5481], ["H", "4c", 0.2491, 0.1602, 0.154], ["N", "4c", 0.0999, 0.6438, 0.4616], ["Br", "4c", 0.1082, 0.7832, 0.9828]], "relaxed_in": "r²SCAN+rVV10", "starting_structure": "a measured one from the Crystallography Open Database"}, "values": {"refractive_index_at_long_wavelengths": 1.81, "electronic_permittivity": 3.27, "refractive_index_at_589_nm": 1.86, "refractive_index_at_589_nm_by_polarisation": {"at 12° from a": 1.75, "at 22° from c": 1.87, "along b": 1.95}, "birefringence_at_long_wavelengths": 0.181, "birefringence_at_589_nm": 0.196, "abbe_number": 23, "onset_of_direct_absorption_at_1_per_μm_eV": 4.78, "onset_above_band_gap_eV": 0.05, "onset_of_direct_absorption_at_10_per_μm_eV": 4.86, "direct_absorption_at_589_nm_per_μm": 0, "efficiency_of_an_ideal_solar_cell_0.5_μm_thick_by_direct_absorption_percent": 0.0}, "ground_state": {"method": "r²SCAN+rVV10", "program": "dft", "energy_above_hull_meV_per_atom": 270, "magnetic_order": "none"}, "notes_on_the_results": {"notes": ["Every transition is moved up by 0.78 eV, which makes the least direct gap 4.78 eV, as in HSE06. The band gap in HSE06 is 4.73 eV, and without phonons nothing is absorbed between the two.", "The transition across r²SCAN+rVV10's least direct gap, at the zone-boundary point k = (0, 0, 0.5), is weak: its Kane energy 2|p|²/m is 0.47 eV, as a mean over polarisations. The first transition at that point whose mean Kane energy is 1 eV or more lies 0.43 eV higher. But absorption is strong just above that gap, so the transition across the least direct gap doesn't describe the edge.", "Some polarisation reaches 1 per μm at 4.78 eV, and at 4.90 eV all of them do, a spread of 0.11 eV. The first polarisation lies along b and the last at 29° from c, 90° apart.", "Up to 12 eV, the mean ε₂, smoothed by 0.1 eV, has peaks of 5.1 at 5.8 eV, 1.9 at 8.4 eV, 2.1 at 9.2 eV and 2.5 at 11.2 eV."]}, "run_times": {"this_property": ["HSE06 single point with band energies (60 atoms, 9 k-points, bands at 5 k-points): 26 s on 16 vCPUs (AMD EPYC).", "r²SCAN+rVV10 single point with independent-particle optics (60 atoms, 30 k-points, 236 bands, k·p interpolation between the k-points): 43 s on 16 vCPUs (AMD EPYC).", "r²SCAN+rVV10 single point with independent-particle optics (60 atoms, 30 k-points, 1 k-point for the optics, 92 empty bands): 40 s on 16 vCPUs (AMD EPYC).", "Together these used 29 vCPU-minutes."]}}